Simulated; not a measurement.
{"title": "Br* + H* → HBr(g), at two neighbouring top atoms (C–Br and C–H) on otherwise H-covered diamond(111)", "sort": "recombinative desorption", "process": "epitaxy on diamond from the vapour, or its doping, pretreatment or contamination", "equation": "Br* + H* → HBr(g)", "surface": "H-covered diamond(111): unreconstructed. Each dangling bond bears H, except at the reacting site. The site is two neighbouring top atoms (C and C), of which the first bears Br and the second H. In the equation, * marks a group on the surface.", "series": [{"series": "recombinative desorption, as the crystal changes (reaction: Br* + H* → HBr(g); face: (111); cover of the other sites: H; site: two neighbouring top atoms)", "what_changes": "the crystal", "here": "diamond, at two neighbouring top atoms (C–Br and C–H)"}, {"series": "recombinative desorption, as the reaction changes (crystal: diamond; face: (111); cover of the other sites: H; site: two neighbouring top atoms)", "what_changes": "the reaction", "here": "Br* + H* → HBr(g), at two neighbouring top atoms (C–Br and C–H)"}, {"series": "recombinative desorption, as the face changes (reaction: Br* + H* → HBr(g); crystal: diamond; cover of the other sites: H)", "what_changes": "the face", "here": "(111), at two neighbouring top atoms (C–Br and C–H)"}], "method": {"slab": "The slab has 6 atomic layers, and was built at the bulk's r²SCAN+rVV10 lattice constants. Its lowest two layers are held, as is the underside's ending of H. The top's reconstruction and cover were chosen, and weren't tested against others. For this record DFT relaxed all but the 48 held atoms of the slab's 128 (C₉₆H₃₁Br), in a periodic cell of 10.06 by 10.06 Å at 120° (0.88 nm²) that is 20 Å high. Any DFT that went into making the slab beforehand, as for its lattice constants, was done in our DFT code, another plane-wave PAW code.", "dft": "Plane-wave PAW DFT in VASP 6.6.1, with a cutoff of 500 eV, a 2×2 mesh of k-points shifted from Γ by 0.5 and 0.5 of a step, Gaussian smearing of 0.02 eV and a dipole correction. Each gas is one molecule in a box, at the same cutoff. The PAW datasets are VASP's Br_GW, C_GW_new and H_GW, whose projectors are applied in real space on slabs. Structures were converged on r²SCAN+rVV10's own forces, to 0.03 eV/Å unless a doubt says otherwise, by our optimiser, in which a learned potential only chooses the next point. Each energy is then a single point from a fresh start, with its total moment held at a whole number. Where a closed shell on a slab had orbitals that polarise easily, or a narrow gap, a start with opposed moments was tried too, and a triplet if that won, if the gap was narrow or, in r²SCAN+rVV10, if one atom had filled and empty levels close together. A molecule with a small gap was tried at other total moments. Other methods began from r²SCAN+rVV10's moments, and on a slab kept an open shell's total. The lowest state is given, and that search can miss a lower one. The values in HSE06-D3(BJ), rev-vdW-DF2 and RPBE are such single points on r²SCAN+rVV10's structures, and not those methods' own minima or saddles. RPBE has no dispersion term, so can put a state that dispersion binds, as it does a large adsorbed molecule, far too high. Short launches in RPBE start each run, seed its spins, and print the charges of r²SCAN+rVV10's orbitals, which they then hold still. Their energies and forces, of which VASP can warn, aren't used.", "search": "Paths were searched with the potential PET-MAD (PET-MAD-S 1.6, learned from r²SCAN without spin), with D3(BJ) added. From 1 choice of reacting atoms it relaxed 80 poses with the bonds half made, tried to climb from 1 of them to saddles, and drove the bonds from 26 other starts, and found 10 paths, repeats included. One of the lowest paths was then tried in DFT. A lower path, or another reaction altogether, may exist.", "zero_point_terms": "They are harmonic, from the vibrations of 9 atoms at and around the reacting bonds, with all the others held. Each is for r²SCAN+rVV10's own states, and needn't suit a method whose value is between others. DFT's are from central differences of 0.03 Å, which soften the turning of an X–H, so that a free H₂'s or HF's reads up to about 200i cm⁻¹. "}, "known_errors": ["This sort of step missed our check against measurements. Against 6 measured barriers to the desorption of H₂ from Si, Ge and diamond, and of HCl and HBr from Ge, with zero-point terms added and the lowest of our mechanisms for each, r²SCAN+rVV10 was off by 0.33 eV on average (15% of their mean size), and too high in 4. On the same structures the error was 0.34 eV (15%) in HSE06-D3(BJ), 0.43 eV (19%) in rev-vdW-DF2, 0.49 eV (21%) in RPBE. Of 8 differences over 0.3 eV between those cases, r²SCAN+rVV10 had the right sign in 8, and was off by 0.63 eV (39%) on average. Most of the references rest on desorption peaks with an assumed prefactor, and are uncertain by about 15%. The largest misses, on diamond, are each for one mechanism. These checks, and any counts of repeated searches, are from calculations in our DFT code, another code. On our DFT code's structures for 81 cases, VASP's barriers and energies differed from that code's by a mean 0.016 eV in r²SCAN+rVV10 (1.4% of their mean size), by 0.009 eV or less in HSE06-D3(BJ) and RPBE (under 1%), and by 0.031 eV in rev-vdW-DF2 (3%). In the 38 quickest of 64 cases that were repeated whole, r²SCAN+rVV10's values differed by a median 0.013 eV (1%). But three of those searches ended with another path or site, and had values up to fourfold, or 1.5 eV, apart.", "In 94 random steps of this kind, a second search with two to four times the tries found a path more than 0.1 eV lower, or one with no barrier, in 6, where barriers averaged 1.0 eV. Six slower ones hadn't ended, and neither search can find a mechanism that wasn't among its routes.", "In our DFT code, a finer k-mesh moved barriers and reaction energies by under 0.01 eV on average (under 1%), and by 0.17 eV at most.", "Energies are electronic ones, extrapolated to no smearing, with no zero-point, thermal or entropy terms and no spin–orbit coupling. They hold for this slab and coverage, and the slab's size wasn't varied for this case."], "doubts": ["Some of these results are doubtful; see the notes after them."], "reacting_bonds": {"site_and_mechanism": "the two groups join and leave", "bonds_to_form": ["Br128–H127"], "bonds_to_break": ["C1–H127"], "bonds_free_to_break_or_stay": ["C6–Br128"]}, "outcome": "No saddle was found, and the barrier is unknown. A rough scan of the bonds' lengths rose 0.46 eV above both the path's start and the products apart.", "values": [{"quantity": "barrier", "definition": "No saddle was found, in r²SCAN+rVV10. The other methods didn't test that.", "eV": null}, {"quantity": "reaction energy", "definition": "The energy of the products apart less that of the surface before the step. It's negative where the step releases energy. The surface after is the lowest of 2 relaxed forms.", "eV": {"r²SCAN+rVV10": 3.58, "HSE06-D3(BJ)": 3.8, "rev-vdW-DF2": 3.8, "RPBE": 2.91}, "agreement": "The slab's 3 methods with dispersion agree on the sign, and span 0.22 eV, or 6% of r²SCAN+rVV10's value. RPBE, without dispersion, has the same sign as r²SCAN+rVV10.", "zero_point_term_to_add_eV": {"r²SCAN+rVV10": -0.21}}], "notes": ["HSE06-D3(BJ)'s exact exchange is on VASP's coarser grid (PRECFOCK = Fast). "], "states": {"about": "All of these are r²SCAN+rVV10's, unless a key names another method. An atom's number is its place in the cell, and a bonded neighbour is any atom within about 1.3 times the sum of the covalent radii, which at a saddle can be a mere contact. Energies count from the surface before the step, with any arriving gas far away. Stiff vibrations are the harmonic ones above 1300 cm⁻¹, of the atoms around the reacting bonds alone. An atom's moment is that within its Voronoi cell. A slab's gap and edges are those of the whole thin slab at its k-points, surface states and underside included, so they aren't the material's own. Those points omit Γ, so they can overstate even the slab's gap, and serve only to compare states. Where a molecule has no bound empty level, its LUMO is a state of its box. The dipole is the whole cell's, and is positive where its positive end is on top. Bader's charges are from VASP's smooth valence density, in basins that critic2 found, and in tests lay up to 0.23 e from those of our DFT code (about 6% of Si's, and 10% of H's). ", "in_order": [{"state": "the surface before the step", "is": "a minimum", "energy_eV": 0.0, "lengths_Å": {"Br128–H127": 2.72, "C1–H127": 1.1, "C6–Br128": 2.08}, "stiff_vibrations_per_cm": [1318, 1327, 2983], "bonded_neighbours_Å": {"C1": "H127 1.10, C29 1.53, C18 1.53, C17 1.53", "C6": "C23 1.53, C22 1.53, C18 1.53, Br128 2.08", "H127": "C1 1.10", "Br128": "C6 2.08"}, "bader_charges_e": {"C1": 0.0, "C6": 0.0, "H127": 0.01, "Br128": -0.27}, "gap_eV": {"r²SCAN+rVV10": 3.03, "HSE06-D3(BJ)": 3.76}, "band_edges_from_the_vacuum_eV": {"r²SCAN+rVV10": {"highest_filled": -4.54, "lowest_empty": -1.51}, "HSE06-D3(BJ)": {"highest_filled": -4.99, "lowest_empty": -1.23}}, "dipole_e_Å": -0.33}, {"state": "the path's start", "is": "a minimum", "energy_eV": 0.0, "lengths_Å": {"Br128–H127": 2.72, "C1–H127": 1.1, "C6–Br128": 2.09}}, {"state": "the path's end", "is": "no minimum, but the point to which the atoms were dragged", "lengths_Å": {"Br128–H127": 1.44, "C1–H127": 3.01, "C6–Br128": 3.91}}, {"state": "the surface after the step", "is": "a minimum", "bonded_neighbours_Å": {"C1": "C17 1.50, C29 1.50, C18 1.50", "C6": "C22 1.50, C23 1.50, C18 1.50"}, "bader_charges_e": {"C1": -0.08, "C6": -0.08}, "moments_muB": {"cell": 2.0, "C1": 0.74, "C6": 0.74}, "gap_eV": {"r²SCAN+rVV10": 2.1, "HSE06-D3(BJ)": 2.77}, "band_edges_from_the_vacuum_eV": {"r²SCAN+rVV10": {"highest_filled": -3.98, "lowest_empty": -1.88}, "HSE06-D3(BJ)": {"highest_filled": -4.34, "lowest_empty": -1.57}}, "dipole_e_Å": -0.19}, {"state": "the leaving gas", "is": "a molecule of HBr", "lengths_Å": {"Br128–H127": 1.42}, "stiff_vibrations_per_cm": [2647], "bonded_neighbours_Å": {"H127": "Br128 1.42", "Br128": "H127 1.42"}, "bader_charges_e": {"H127": 0.12, "Br128": -0.12}, "homo_lumo_gap_eV": {"r²SCAN+rVV10": 6.78, "HSE06-D3(BJ)": 7.31}}]}, "structures": {"about": "Positions in Å of the reacting groups and the atoms that hold them, with the vacuum along +z. The slab is periodic in its plane, so two bonded atoms may be printed a cell apart. The minima and saddles are r²SCAN+rVV10's.", "the path's start": "C1 1.25 0.72 11.69; C6 2.52 2.90 11.68; C17 0.00 1.45 11.19; C18 2.52 1.45 11.22; C22 1.25 3.63 11.22; C23 3.78 3.63 11.22; C29 1.26 -0.73 11.19; H127 1.24 0.70 12.79; Br128 2.52 2.90 13.76", "the surface after the step": "C1 1.25 0.72 11.59; C6 2.52 2.91 11.59; C17 0.00 1.45 11.21; C18 2.51 1.45 11.23; C22 1.26 3.63 11.21; C23 3.77 3.63 11.21; C29 1.26 -0.72 11.21"}, "notes_on_the_results": {"doubts": ["The total spin changes between the path's end and the products apart. The crossing between the spin states wasn't calculated, and may lie higher or slow the step.", "The single point of the path's end, whose energy is the one used, lies 0.49 eV below the run that made its structure, so the two are probably in different electronic states.", "The single point of the surface after the step has a force of 0.14 eV/Å, where the run that made its structure had 0.03."]}, "run_times": ["relaxations with the learned potential PET-MAD and D3(BJ) (128 atoms): 40 s on 8 vCPUs (AMD EPYC).", "search for the step's paths with the learned potential PET-MAD and D3(BJ) (128 atoms): 5,173 s on 16 vCPUs (AMD EPYC).", "r²SCAN+rVV10 relaxation in VASP, with the learned potential PET-MAD choosing the steps, 4 runs (126 to 128 atoms): 306 to 1,356 s each on 32 vCPUs (AMD EPYC, Intel Xeon).", "r²SCAN+rVV10 single point in VASP, after a rough start in RPBE, 7 runs (126 to 128 atoms): 291 to 3,022 s each on 32 vCPUs (AMD EPYC, Intel Xeon).", "r²SCAN+rVV10 search for saddles and their ends in VASP, with the learned potential PET-MAD choosing the steps, 2 runs (128 atoms): 4,957 to 15,007 s each on 32 vCPUs (AMD EPYC).", "r²SCAN+rVV10 relaxation of a molecule in VASP, with the learned potential PET-MAD choosing the steps (2 atoms): 75 s on 8 vCPUs (AMD EPYC).", "r²SCAN+rVV10 single point of a molecule in VASP, after a rough start in RPBE (2 atoms): 109 s on 8 vCPUs (AMD EPYC).", "rev-vdW-DF2 single point of a molecule in VASP, after a rough start in RPBE (2 atoms): 41 s on 8 vCPUs (AMD EPYC).", "RPBE single point of a molecule in VASP, after a rough start in RPBE (2 atoms): 20 s on 8 vCPUs (AMD EPYC).", "HSE06-D3(BJ) single point of a molecule in VASP, after a rough start in RPBE (2 atoms): 28 s on 8 vCPUs (AMD EPYC).", "rev-vdW-DF2 single point in VASP, after a rough start in RPBE, 2 runs (126 to 128 atoms): 281 to 673 s each on 16 vCPUs (AMD EPYC).", "RPBE single point in VASP, after a rough start in RPBE, 2 runs (126 to 128 atoms): 158 to 479 s each on 16 vCPUs (AMD EPYC).", "HSE06-D3(BJ) single point in VASP, after a rough start in RPBE, 2 runs (126 to 128 atoms): 1,701 to 2,080 s each on 32 vCPUs (AMD EPYC).", "r²SCAN+rVV10 force constants by finite differences in VASP, 2 runs (126 to 128 atoms): 3,458 to 4,627 s each on 32 vCPUs (AMD EPYC).", "r²SCAN+rVV10 force constants by finite differences in VASP (2 atoms): 512 s on 8 vCPUs (AMD EPYC)."]}